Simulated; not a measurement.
{"formula": "Ca3CuIrO6", "space_group": "C2/c", "property": "vacancy", "of": {"defect": "Ca vacancy", "site": ["Ca", "8f", 0.1887, 0.4228, 0.3775], "charge": 0}, "method": {"name": "r²SCAN supercell, relaxed in a fixed cell", "program": "dft", "known_error": "In 25 pure metals the vacancy's energy was 0.3 eV from the measured one on average and up to 1.1 eV off, and five vacancies other than O's in compounds with a gap were 0.2 to 1.1 eV too low; no alloy or metallic compound was checked, and of magnetic compounds only two oxides, whose O vacancies were 0.3 and 0.9 eV too high."}, "notes": ["It is in an antiferromagnetic supercell of 88 atoms that repeats every 11.1 Å.", "In the compound the chemical potential of Ca is at most its element's, and wherever it is lower, the vacancy costs less by as much.", "Only the neutral defect was calculated, though in a crystal with a gap a charged one may cost less.", "An element's sites are numbered in the order in which the structure lists them.", "The values leave out spin–orbit coupling.", "The remaining notes are on the crystal's structure and ground state.", "r²SCAN binds monovalent Cu in oxides too weakly against divalent Cu and the metal, by about 0.1 eV for each Cu atom in our test against measurement. So it makes Cu₂O unstable against CuO and Cu, though the real one is stable.", "The ground state's two gaps alone don't show whether spin–orbit coupling has inverted the bands.", "With spin–orbit coupling a gap in r²SCAN is usually too narrow, unless the bands are inverted, so it needn't be nearer the real one than the gap without.", "The magnetic orders were compared without spin–orbit coupling, which is strong on Ir, and can change which is lowest.", "r²SCAN can choose the wrong magnetic order, or give one to a crystal that really has none."], "caution": "Some of these results are doubtful; see the notes after them.", "values": {"formation_energy_with_its_atom_put_in_its_element_eV": 6.21, "the_same_with_no_atom_moved_eV": 7.27, "element_as": "fcc Ca (space group Fm-3m)", "change_of_net_moment_muB": 0.0}, "structure": {"cell": {"a": 8.982, "b": 9.308, "c": 6.458, "beta": 89.89}, "sites": [["Ca", "4e", 0, 0.0994, 0.25], ["Ca", "8f", 0.1887, 0.4228, 0.3775], ["Cu", "4e", 0, 0.6836, 0.25], ["Ir", "4c", 0.25, 0.25, 0], ["O", "8f", 0.0541, 0.3482, 0.0426], ["O", "8f", 0.1428, 0.0685, 0.934], ["O", "8f", 0.2154, 0.3183, 0.7054]], "relaxed_in": "r²SCAN", "starting_structure": "a measured one from the Crystallography Open Database"}, "ground_state": {"method": "r²SCAN", "program": "dft", "energy_above_hull_meV_per_atom": 38, "magnetic_order": "antiferromagnetic"}, "notes_on_the_results": {"notes": ["Those differ slightly, which adds to the error of any difference between the runs, and can by itself fail a check.", "Of the sites that DFT relaxed, the cheapest is Ca2.", "Relaxing moves the nearest atoms: 8 O by 0.04 to 0.24 Å outwards.", "The crystal's gap in r²SCAN is 0.32 eV, and the vacancy leaves 3.0 empty states in it, about 0.2 eV above the valence band.", "Many real oxides, nitrides and halides trap a hole on one or two anions beside a cation's vacancy, and a functional without exact exchange tends to spread it. So such a vacancy's empty levels may lie much deeper in the gap, and nothing here shows that it is a shallow acceptor.", "A learned potential (PET-OMat) gave DFT its first guesses, and found no other low minimum by pushing the atoms around this vacancy. 12 further starting structures for DFT had a new bond between two of the vacancy's anions. Those gave no clearly lower form. Also relaxed: Ca2 from a starting structure with bonded anions, 0.03 eV higher (its largest move is O's 0.24 Å); another Ca2 from its first guess, 0.05 eV higher (its largest move is O's 0.23 Å); Ca1 from a starting structure with bonded anions, 0.09 eV higher (its largest move is O's 0.18 Å); Ca1 from its first guess, 0.13 eV higher; Ca1 from a starting structure with bonded anions, 3.44 eV higher; Ca2 from a starting structure with bonded anions, 3.72 eV higher; another Ca2 from a starting structure with bonded anions, 3.74 eV higher; another Ca2 from a starting structure with bonded anions, 3.90 eV higher.", "The remaining notes are on the crystal's structure and ground state.", "Without a U, the gap in r²SCAN of a compound with moments on an open d shell can be several times too narrow."]}, "run_times": {"this_property": ["The learned potential PET-OMat, relaxations of a supercell with a vacancy (87 atoms, 3 defect positions): 2.2 min on 16 vCPUs (AMD EPYC).", "r²SCAN relaxation in a fixed cell, 15 runs (2×2×2 k-mesh, spin-polarised): from 90 s (88 atoms, 5 steps) to 5.2 min (87 atoms, 20 steps) on 16 vCPUs (AMD EPYC), summing to 43 min.", "r²SCAN single point, 39 runs (spin-polarised): from 17 s (22 atoms, 32 k-points) to 5.2 min (87 atoms, 36 k-points) on 16 vCPUs (AMD EPYC), summing to 62 min.", "r²SCAN relaxation in a fixed cell, with its SCF unconverged, 2 runs (87 atoms, 2×2×2 k-mesh, spin-polarised): 13 min (4 steps) and 17 min (2 steps) on 16 vCPUs (AMD EPYC).", "r²SCAN relaxation in a fixed cell, 2 runs (87 atoms, 2×2×2 k-mesh, spin-polarised): 1.7 h (13 steps) and 1.7 h (12 steps) on 32 vCPUs (AMD EPYC).", "r²SCAN relaxation in a fixed cell, 2 runs (87 atoms, 2×2×2 k-mesh, spin-polarised): 39 min (14 steps) and 44 min (18 steps) on 16 vCPUs (AMD EPYC).", "Together these used 169 vCPU-hours.", "Its runs, timed or not, include those on the perfect crystal, but not any shared ones behind its element's energy."]}}